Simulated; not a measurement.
{"formula": "Y2Pd3Pt3", "space_group": "Pmmm", "property": "relaxed structure and formation energy", "method": {"name": "r²SCAN", "program": "our DFT code", "known_error": "On alloys and other crystals with few anions or none in our tests, it missed measured formation enthalpies by 0.05 eV per atom and volumes by 1.5% on average. Its competing phases and elements may have used any of our builds. Put on one zero, their energies agreed within 0.13 meV per atom in nine of ten, but about one magnetic run in fifty ended in another state."}, "notes": ["A learned potential took the relaxation's first steps, and DFT finished it. No distortion of lower symmetry was looked for, except any that an order of spins or orbitals brings, so the crystal may be unstable against one.", "The values with spin–orbit coupling rest on a further run, with no atom moved. All the others leave it out. In our tests on six compounds, our DFT code and VASP differed by 0.01 eV per atom on average in the coupling's effect on the formation energy.", "The hull is built from a list of measured and predicted phases of these elements, in the same method. Most of those were relaxed by a learned potential and then loosely by DFT, which in a few left the potential's cell as it was.", "In our tests the cohesive energies of 22 transition metals missed by 0.4 eV per atom on average, and a compound carries its elements' errors in proportion.", "The states at the Fermi level are averaged over about 0.1 eV.", "A label such as Pd1 counts that element's sites, in the structure's order.", "The formation energy is relative to hcp Y (ferromagnetic in r²SCAN, unlike the real metal; the moments lower that metal by about 40 meV per Y atom), fcc Pd (ferromagnetic in r²SCAN, unlike the real metal; the moments lower that metal by about 10 meV per Pd atom) and fcc Pt."], "structure": {"cell": {"a": 4.085, "b": 4.133, "c": 8.144}, "sites": [["Y", "2q", 0, 0, 0.2503], ["Pd", "1b", 0.5, 0, 0], ["Pd", "1d", 0.5, 0, 0.5], ["Pd", "1e", 0, 0.5, 0], ["Pt", "1g", 0, 0.5, 0.5], ["Pt", "2t", 0.5, 0.5, 0.2499]], "relaxed_in": "r²SCAN", "before_relaxation": {"source": "a calculated one from the Alexandria database", "space_group": "Pmmm", "cell": {"a": 4.127, "b": 4.155, "c": 8.214}, "sites": [["Y", "2q", 0, 0, 0.2502], ["Pd", "1b", 0.5, 0, 0], ["Pd", "1d", 0.5, 0, 0.5], ["Pd", "1e", 0, 0.5, 0], ["Pt", "1g", 0, 0.5, 0.5], ["Pt", "2t", 0.5, 0.5, 0.25]]}}, "values": {"formation_energy_eV_per_atom": -0.981, "energy_above_hull_meV_per_atom": 1, "cohesive_energy_eV_per_atom": 5.68, "band_gap_eV": 0.0, "states_at_fermi_level_per_eV_per_atom": 0.56, "unenhanced_sommerfeld_coefficient_mJ_per_K2_per_mol_of_atoms": 1.32, "density_g_per_cm3": 13.07, "volume_Å3_per_atom": 17.19, "magnetic_order": "none", "formation_energy_with_spin_orbit_eV_per_atom": -0.951, "band_gap_with_spin_orbit_eV": 0.0, "states_at_fermi_level_with_spin_orbit_per_eV_per_atom": 0.57, "dimensions_of_bonding": 3, "is_polar": false, "nearest_neighbours_Å": {"Pd–Pt": 2.88, "Pt–Pt": 2.88, "Y–Pd": 2.88}, "neighbours": {"Y": "6 Pd (2 at 2.88, 2 at 2.89 and 2 at 2.90 Å) and 6 Pt (2 at 2.90 and 4 at 2.91 Å) [cuboctahedron]", "Pd1": "4 Y at 2.89 Å, 4 Pt at 2.90 Å and 4 Pd at 2.91 Å [cuboctahedron]", "Pd2": "4 Y at 2.88 Å and 8 Pt (4 at 2.90 and 4 at 2.91 Å) [cuboctahedron]", "Pd3": "4 Pt at 2.88 Å, 4 Y at 2.90 Å and 4 Pd at 2.91 Å [cuboctahedron]", "Pt1": "4 Pt at 2.88 Å, 4 Y at 2.90 Å and 4 Pd at 2.91 Å [cuboctahedron]", "Pt2": "6 Pd (2 at 2.88 and 4 at 2.90 Å), 2 Pt at 2.88 Å and 4 Y at 2.91 Å [cuboctahedron]"}, "lowest_mixture_of_other_formulas": [{"formula": "YPdPt2", "space_group": "P4/mmm", "share_of_atoms": 0.5, "formation_energy_eV_per_atom": -1.012, "structure_is_from": "Alexandria"}, {"formula": "YPd2Pt", "space_group": "P4/mmm", "share_of_atoms": 0.5, "formation_energy_eV_per_atom": -0.953, "structure_is_by_analogy": true}], "energy_above_that_mixture_meV_per_atom": 1}, "notes_on_the_results": {"notes": ["No lower state came from starting with parallel or opposed spins."]}, "run_times": {"relaxation_and_ground_state": ["The learned potential PET-MAD, first guess at the structure, which DFT may not use (8 atoms): 12 s on 4 vCPUs (AMD EPYC).", "Our DFT code, r²SCAN single point, 11 runs (8 atoms): from 8 s (216 k-points, light settings) to 20 s (216 k-points, spin-polarised, light settings) on 4 vCPUs (AMD EPYC), summing to 2.4 min.", "Our DFT code, r²SCAN single point, 4 runs (16 atoms, spin-polarised, light settings): from 11 s (144 k-points) to 15 s (147 k-points) on 16 vCPUs (AMD EPYC), summing to 52 s.", "Our DFT code, r²SCAN relaxation (8 atoms, 294 k-points, 5 steps): 9 s on 16 vCPUs (Intel Xeon).", "Our DFT code, r²SCAN single point with band energies (8 atoms, 320 k-points, bands at 258 k-points): 5 s on 16 vCPUs (AMD EPYC).", "Our DFT code, r²SCAN single point with density of states (8 atoms, 128 k-points, 1,024-point k-mesh for the density of states): 22 s on 4 vCPUs (AMD EPYC).", "Our DFT code, r²SCAN+SOC single point with density of states (8 atoms, 128 k-points, 1,024-point k-mesh for the density of states): 28 s on 16 vCPUs (Intel Xeon).", "Together these used 37 vCPU-minutes."]}}